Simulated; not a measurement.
{"formula": "CdMn2I6", "space_group": "C2/m", "property": "one free layer's structure and bands, and the energy to peel it off the crystal", "method": {"name": "r²SCAN+U+rVV10 (U = 1.7 eV on Mn), with HSE06 for the gap that is marked so", "program": "dft", "known_error": "Layers with moments or a Hubbard U are all but untested against measurement, and in our tests of r²SCAN+rVV10 on others its exfoliation energies lay within the wide scatter of measurements for three crystals and 35% under the one measurement for a fourth, the gaps of 11 monolayers were on average a fifth narrower than tunnelling spectra give on a substrate (which itself narrows them), and the ionisation energies of three dichalcogenides were within 0.15 eV of the usual values on a substrate, so that with the narrow gaps their affinities came out 0.4 to 0.6 eV too large, while wide-gap BN's ionisation energy was 1.5 eV too small. Those tests were all without HSE06."}, "notes": ["The gap is called direct or indirect in the zone of the layer's magnetic cell.", "Here k is in the reciprocal vectors of the layer's cell.", "The layer's gap and levels depend on the Hubbard U, and on the program: in our tests on three such layers, two programs' gaps differed by 0.03 to 0.5 eV.", "The layer's other figures leave out spin–orbit coupling.", "The free layer keeps the order of spins that it has within the crystal, and no other was tried.", "The shortest contact between the crystal's layers is I–I.", "The layer was relaxed with about 14 Å of vacuum between its images, keeping its symmetry, and wasn't tested for distortions or unstable vibrations. Its cell is converged to about 0.3% by its stress, with any steps made between relaxations in fixed cells.", "The space group and the ground state are the bulk crystal's, as are the sizes of the errors in the later notes, though their warnings about the method hold for the layer too.", "The remaining notes are on the crystal's structure and ground state.", "In our tests on five chlorides and bromides, the gap in r²SCAN with a U was up to 1.5 eV too narrow.", "With spin–orbit coupling a gap in r²SCAN+U+rVV10 is usually too narrow, so it needn't be nearer the real one than the gap without.", "r²SCAN+U+rVV10 can choose the wrong magnetic order, or give one to a crystal that really has none."], "caution": "Some of these results are doubtful; see the notes after them.", "values": {"exfoliation_energy_meV_per_Å2": 11.0, "exfoliation_energy_meV_per_atom": 38, "exfoliation_energy_from_a_better_stacking_meV_per_Å2": 13.3, "layer_band_gap_eV": 2.74, "layer_gap_is_direct": null, "layer_least_direct_gap_eV": 2.75, "layer_least_direct_gap_at": "k = (0.5, 0)", "layer_band_gap_hse06_eV": 3.34, "layer_band_gap_with_spin_orbit_eV": 2.59, "layer_ionisation_energy_eV": 6.52, "layer_electron_affinity_eV": 3.78, "layer_magnetic_order": "antiferromagnetic", "layer_thickness_between_outermost_nuclei_Å": 9.04, "layer_strain_when_freed_percent": {"least": 0.2, "greatest": 0.5}, "layer_spacing_in_the_crystal_Å": 11.36, "shortest_contact_between_layers_Å": 4.1}, "structure": {"free_layer": {"layer_group_in_its_standard_setting": "c2/m11", "cell": {"a": 7.462, "b": 8.729, "gamma": 107.04}, "columns": ["element", "x", "y", "height_Å", "moment_within_its_sphere_μB"], "atoms": [["Cd", 0.0, 0.0, 0.0, 0.01], ["Cd", 0.0, 0.5, 0.0, -0.01], ["Mn", 0.5152, 0.1296, -3.023, 4.51], ["Mn", 0.5152, 0.6296, -3.023, -4.51], ["Mn", 0.4848, 0.3704, 3.023, -4.51], ["Mn", 0.4848, 0.8704, 3.023, 4.51], ["I", 0.6097, 0.4032, -4.521, 0.0], ["I", 0.6097, 0.9032, -4.521, 0.0], ["I", 0.1386, 0.0348, -2.72, 0.01], ["I", 0.1386, 0.5348, -2.72, -0.01], ["I", 0.7177, 0.1794, -0.679, 0.01], ["I", 0.7177, 0.6794, -0.679, -0.01], ["I", 0.2823, 0.3206, 0.679, -0.01], ["I", 0.2823, 0.8206, 0.679, 0.01], ["I", 0.8614, 0.4652, 2.72, -0.01], ["I", 0.8614, 0.9652, 2.72, 0.01], ["I", 0.3903, 0.0968, 4.521, 0.0], ["I", 0.3903, 0.5968, 4.521, 0.0]], "relaxed_in": "r²SCAN+U+rVV10 (U = 1.7 eV on Mn)"}, "bulk_crystal": {"cell": {"a": 14.203, "b": 4.357, "c": 11.461, "beta": 97.71}, "sites": [["Cd", "2a", 0, 0, 0], ["Mn", "4i", 0.288, 0, 0.2696], ["I", "4i", 0.096, 0, 0.2387], ["I", "4i", 0.1483, 0, 0.5994], ["I", "4i", 0.3652, 0, 0.0616]], "relaxed_in": "r²SCAN+U+rVV10 (U = 1.7 eV on Mn)", "starting_structure": "a calculated one from the Alexandria database"}}, "ground_state": {"method": "r²SCAN+U+rVV10", "program": "dft", "energy_above_hull_meV_per_atom": 81, "magnetic_order": "antiferromagnetic"}, "notes_on_the_results": {"notes": ["By an estimate from runs of rigid layers, the crystal would gain 2.3 meV/Å² by sliding its layers to another stacking.", "The layer's gap comes out indirect, with its valence top at k = (0.5, 0) and its conduction bottom at a point near k = (0.37, −0.13), but by under 0.1 eV, too little for the method to settle.", "In HSE06, by the DFT code, at the same positions and without spin–orbit coupling, the layer's gap is 3.34 eV. The crystal's gap in HSE06 is 3.28 eV.", "In the DFT code's r²SCAN+U+rVV10, the layer's gap is 2.59 eV with spin–orbit coupling and 2.74 eV without. The edges weren't searched for, so the gap with it may be narrower. The run with the coupling was started with the spins along the layer's normal.", "The cell given is the layer's magnetic one, with 2 times the area of its chemical cell.", "The remaining notes are on the crystal's structure and ground state.", "The ground state's band edges weren't searched for again with spin–orbit coupling, so its gap with that may be too wide."]}, "run_times": {"this_property": ["r²SCAN+U+rVV10 single point, 8 runs (18 atoms, spin-polarised): from 15 s (3×3×3 k-mesh) to 32 s (9 k-points, cell with vacuum) on 16 vCPUs (Intel Xeon), summing to 2.6 min.", "r²SCAN+U+rVV10 relaxation in a fixed cell, 5 runs (18 atoms, 9 k-points, spin-polarised, cell with vacuum): from 25 s (4 steps) to 31 s (5 steps) on 16 vCPUs (Intel Xeon), summing to 2.3 min.", "r²SCAN+U+rVV10 single point with band energies, 5 runs (18 atoms, spin-polarised, cell with vacuum): from 38 s (6 k-points, bands at 13 k-points) to 3.0 min (9 k-points, bands at 62 k-points) on 16 vCPUs, summing to 8.2 min.", "HSE06 single point with band energies, 2 runs (18 atoms, spin-polarised): 93 s (6 k-points, bands at 3 k-points, cell with vacuum) and 96 s (12 k-points, bands at 6 k-points) on 32 vCPUs (Intel Xeon).", "r²SCAN+U+rVV10+SOC single point with band energies (18 atoms, 6 k-points, bands at 13 k-points, cell with vacuum): 2.1 min on 16 vCPUs (Intel Xeon).", "Together these used 5.8 vCPU-hours."]}}